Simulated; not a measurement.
{"formula": "Ni3Pd4", "space_group": "C2/m", "property": "band gap", "method": {"name": "HSE06, without phonons or spin–orbit coupling", "program": "dft", "known_error": "In our tests HSE06 closed several narrow gaps, of up to 0.3 eV, and an optical one of 0.75 eV. A zero can also be false where the real crystal has a lower symmetry."}, "notes": ["The remaining notes are on the crystal's structure and ground state.", "r²SCAN can give a metal moments that are too large, or that the real one lacks, and can choose the wrong order."], "structure": {"cell": {"a": 8.464, "b": 3.728, "c": 5.945, "beta": 96.79}, "sites": [["Ni", "2a", 0, 0, 0], ["Ni", "4i", 0.1398, 0, 0.429], ["Pd", "4i", 0.2907, 0, 0.8502], ["Pd", "4i", 0.4245, 0, 0.2937]], "relaxed_in": "r²SCAN", "starting_structure": "a calculated one from the Alexandria database"}, "values": {"band_gap_eV": 0.0}, "ground_state": {"method": "r²SCAN", "program": "dft", "energy_above_hull_meV_per_atom": 50, "band_gap_eV": 0.0, "magnetic_order": "ferromagnetic"}, "notes_on_the_results": {"notes": ["Neither spin has a gap at the Fermi level in HSE06."]}, "run_times": {"this_property": ["HSE06 single point with band energies (7 atoms, 192 k-points, bands at 13 k-points, spin-polarised): 23 min on 16 vCPUs (AMD EPYC).", "HSE06 single point (7 atoms, 192 k-points, spin-polarised): 16 min on 16 vCPUs (AMD EPYC).", "Together these used 10 vCPU-hours."]}}